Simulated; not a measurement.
{"formula": "YNpCl6", "space_group": "C2", "property": "refractive index and optical absorption", "method": {"name": "r²SCAN+rVV10 by independent particles, moved to HSE06's gap, without excitons, local fields, phonons or spin–orbit coupling", "program": "dft", "known_error": "We have no test on magnets, and in our tests on 54 other crystals with direct gaps over 1.2 eV, it missed the refractive index measured below the gap by 3% on average."}, "notes": ["In a magnet one shift for all transitions is crude, and those within an ion's own shell, which colour many such crystals, are missing. Local fields would lower the index and the absorption most for light polarised perpendicular to its layers. In our tests on four layered semiconductors, that index less the one within the layers was 0.2 to 0.6 too high, so a large birefringence may be half the real one, and a small one many times too small or of the wrong sign. With Np, spin–orbit coupling could lower the edge by anything from almost nothing to about 1.2 eV, and no value from this spectrum is corrected for that. If p, d or f levels of Np form a band edge, spin–orbit coupling mixes them, which can brighten a weak or forbidden transition, though not one that parity forbids, and can shrink the spread between polarisations. r²SCAN+rVV10 misplaces the f levels of Np, so the transitions from or to them are unreliable.", "Spin–orbit coupling, which is left out, splits a partly filled f shell, and may change the gap and this spectrum markedly.", "The onsets share the error of HSE06's gap. We have no test on such magnets, and in our tests on four magnetic dioxides of actinides HSE06 missed the measured gap by 0.3 eV on average.", "Coordinates of k are in the reciprocal axes of the conventional cell.", "The remaining notes are on the crystal's structure and ground state.", "A partly filled 5f shell has several states in r²SCAN, and a calculation can end in one that is up to 0.1 eV per atom above the lowest, with another gap and another ranking of the magnetic orders.", "The ground state's moments on neptunium are the spins alone, without the orbital moments that spin–orbit coupling brings. The real moments on neptunium, and their order, may be quite different, or they may vanish.", "r²SCAN puts the filled 5f levels of neptunium too high and the empty ones too low, so the real gap may be much wider than r²SCAN's, as it was by 1.5 to 2 eV in our tests of three dioxides.", "With spin–orbit coupling a gap in r²SCAN+rVV10 is usually too narrow, so it needn't be nearer the real one than the gap without.", "r²SCAN+rVV10 can choose the wrong magnetic order, or give one to a crystal that really has none."], "caution": "The crystal's structure or ground state is in some doubt; see the notes after the results.", "values": {"refractive_index_at_long_wavelengths": 1.72, "electronic_permittivity": 2.96, "refractive_index_at_589_nm": 1.75, "refractive_index_at_589_nm_by_polarisation": {"nearly perpendicular to the ab plane": 1.71, "at 5° from a": 1.75, "along b": 1.79}, "birefringence_at_long_wavelengths": 0.065, "birefringence_at_589_nm": 0.076, "abbe_number": 35, "onset_of_direct_absorption_at_1_per_μm_eV": 3.72, "onset_above_band_gap_eV": 0.13, "onset_of_direct_absorption_at_10_per_μm_eV": 4.64, "direct_absorption_at_589_nm_per_μm": 0, "efficiency_of_an_ideal_solar_cell_0.5_μm_thick_by_direct_absorption_percent": 0.5}, "structure": {"cell": {"a": 6.962, "b": 12.316, "c": 6.273, "beta": 111.9}, "sites": [["Y", "2a", 0, 0, 0], ["Np", "2a", 0, 0.3282, 0], ["Cl", "4c", 0.2222, 0.1583, 0.2589], ["Cl", "4c", 0.2381, 0.9901, 0.7572], ["Cl", "4c", 0.2488, 0.3477, 0.7476]], "relaxed_in": "r²SCAN+rVV10", "starting_structure": "a calculated one from the Open Quantum Materials Database"}, "ground_state": {"method": "r²SCAN+rVV10", "program": "dft", "energy_above_hull_meV_per_atom": 88, "magnetic_order": "ferromagnetic", "kind_of_order_is_decided_in_this_method": false}, "notes_on_the_results": {"notes": ["Every transition is moved up by 1.75 eV, which makes the least direct gap 3.62 eV, as in HSE06. The band gap in HSE06 is 3.58 eV, and without phonons nothing is absorbed between the two.", "The transition across r²SCAN+rVV10's least direct gap, at the zone-boundary point k = (0, 1, 0.5), is forbidden or nearly so: its Kane energy 2|p|²/m is under 0.01 eV. No transition at that point up to 3.0 eV higher has a mean Kane energy of 1 eV.", "Some polarisation reaches 1 per μm at 3.68 eV, and each has done so by 4.15 eV. But they don't all reach it at once until 4.58 eV.", "Up to 11 eV, the mean ε₂, smoothed by 0.1 eV, has peaks of 1.0 at 4.8 eV, 0.39 at 5.6 eV and 3.8 at 8.0 eV.", "The remaining notes are on the crystal's structure and ground state.", "The magnetic order is undecided, since the lowest states are too close to rank with confidence."]}, "run_times": {"this_property": ["HSE06 single point with band energies, 2 runs (8 atoms, 36 k-points, bands at 4 k-points, spin-polarised): 3.1 to 3.8 min each on 16 vCPUs (Intel Xeon).", "PBEsol+U single point, 2 runs (8 atoms, 12 k-points, spin-polarised): 11 to 77 s each on 4 vCPUs (Intel Xeon).", "PBEsol+U search for the lowest filling of the orbitals (8 atoms, 12 k-points, spin-polarised, light settings): 35 s on 4 vCPUs (Intel Xeon).", "r²SCAN+rVV10 single point with independent-particle optics, 2 runs (8 atoms, 180 k-points, spin-polarised): 5.4 min (1 k-point for the optics, 33 empty bands) and 9.1 min (61 empty bands, k·p interpolation between the k-points) on 16 vCPUs (Intel Xeon).", "Together these used 5.8 vCPU-hours."]}}